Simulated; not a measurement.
{"formula": "La2IrSn", "space_group": "Cmcm", "property": "Bader charges", "method": {"name": "r²SCAN, with Bader's analysis of the density", "program": "our DFT code", "known_error": "In our tests on over 100 crystals, our DFT code's and VASP's mean charges of an element differed by 0.01 e in the median, and by about 0.3 e at most, in perchlorates, where our DFT code's match a calculation with all the electrons."}, "notes": ["A Bader charge is not an oxidation state: in a salt it's usually smaller, and in an alloy it also counts how the atoms share the space.", "Our own script averages the atoms' charges, and gives any maximum of the density on a bond between two like atoms of a non-metal or metalloid to those atoms.", "Electrons between the atoms, as in an electride, count as an atom's unless the density has a maximum there.", "The values leave out spin–orbit coupling."], "structure": {"cell": {"a": 4.137, "b": 15.094, "c": 7.392}, "sites": [["La", "8f", 0, 0.1408, 0.0002], ["Ir", "4c", 0, 0.3129, 0.25], ["Sn", "4c", 0, 0.4998, 0.25]], "relaxed_in": "r²SCAN", "starting_structure": "a calculated one from the Alexandria database"}, "values": {"mean_charges_e": {"La": 1.36, "Ir": -1.83, "Sn": -0.89}, "mean_basin_volumes_Å3": {"La": 24.0, "Ir": 31.9, "Sn": 35.4}}, "ground_state": {"method": "r²SCAN", "program": "our DFT code", "energy_above_hull_meV_per_atom": 59, "magnetic_order": "none"}, "run_times": {"this_property": ["Our DFT code, r²SCAN single point with Bader charges (8 atoms, 384 k-points): 35 s on 4 vCPUs (AMD EPYC)."]}}